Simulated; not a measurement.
{"formula": "Mo2Te3Se", "space_group": "Pm", "property": "plasma frequency and Fermi velocity", "method": {"name": "r²SCAN+rVV10", "program": "The DFT code and BoltzTraP2 26.3.1", "known_error": "In our tests on 28 metals, its plasma frequencies missed the measured ones by 13% in the median and were mostly too high, most of all in the magnets Fe and FeSn, at 1.7 and 2.6 times the measured."}, "notes": ["BoltzTraP2 interpolated the bands from 999 irreducible k-points. The sums over the Fermi surface are at 300 K, without spin–orbit coupling. The plasma frequency is Drude's, unscreened. All electrons are taken to have one mean free path λ, which isn't calculated. Correlations that make electrons heavier are left out."], "caution": "Some of these results are doubtful; see the notes after them.", "values": {"plasma_frequency_eV": 1.4, "rms_fermi_velocity_1e5_m_per_s": 3.06, "resistivity_times_mean_free_path_1e-16_ohm_m2": 80.9, "lowest_plasma_frequency_eV": 0.61, "highest_plasma_frequency_eV": 1.7, "resistivity_times_mean_free_path_along_best_axis_1e-16_ohm_m2": 53.8, "resistivity_times_mean_free_path_along_worst_axis_1e-16_ohm_m2": 325}, "structure": {"cell": {"a": 6.31, "b": 3.408, "c": 7.03, "beta": 90.84}, "sites": [["Mo", "1a", 0, 0, 0], ["Mo", "1b", 0.3602, 0.5, 0.0253], ["Te", "1a", 0.2647, 0, 0.3052], ["Te", "1a", 0.607, 0, 0.7964], ["Te", "1b", 0.7516, 0.5, 0.2257], ["Se", "1b", 0.0926, 0.5, 0.7542]], "relaxed_in": "r²SCAN+rVV10", "starting_structure": "a calculated one from the Open Quantum Materials Database"}, "ground_state": {"method": "r²SCAN+rVV10", "program": "dft", "energy_above_hull_meV_per_atom": 28, "magnetic_order": "none"}, "notes_on_the_results": {"notes": ["The plasma frequency is 1.70 eV at 3° from a, 1.62 along b and 0.61 at 3° from the normal to the ab plane, with a root mean square of 1.40. On their own k-mesh, these sums have 0.20 states per eV and atom at the Fermi level.", "The resistivity times λ is 53.8 × 10⁻¹⁶ Ω m² along a, 64.9 along b and 325 normal to the ab plane, with a harmonic mean of 80.9.", "In this method it has few carriers, whose number rests on a slight overlap of the bands, so these figures are only rough.", "The remaining notes are on the crystal's structure and ground state.", "Another structure of this formula, one from the Materials Project in space group P3m1, lies 7 meV per atom below the crystal."]}, "run_times": {"this_property": ["r²SCAN+rVV10 single point with band energies, 5 runs (6 atoms, 288 k-points): from 9 s (bands at 143 k-points) to 22 s (bands at 999 k-points) on 16 vCPUs (AMD EPYC), summing to 66 s.", "BoltzTraP2, band interpolation and Boltzmann transport, 3 runs (6 atoms, 3 bands): from 2 s (143 irreducible k-points) to 5 s (999 irreducible k-points) on 4 vCPUs (AMD EPYC), summing to 9 s.", "Together these used 18 vCPU-minutes."]}}